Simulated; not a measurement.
{"property": "adsorption energy", "adsorbate": "InMe3", "adsorbate_name": "trimethylindium", "adsorbate_formula": "C3H9In", "surface": "bare monoclinic HfO₂(-111)", "series": ["Adsorption of the compounds MMe3 on bare monoclinic HfO₂(-111), changing the central atom M", "Adsorption of InMe3 on bare oxides, changing the oxide", "Adsorption of InMe3 on bare HfO₂, changing its form and face", "Adsorption of InMe3 on monoclinic HfO₂(-111), changing how the surface is ended"], "definition": "The energy of the slab with one adsorbate, less those of the relaxed clean slab and the free adsorbate, so that a negative one means binding. It has no zero-point, thermal or spin–orbit term.", "method": "Plane-wave PAW DFT, with a dipole correction and Gaussian smearing of 0.01 eV, extrapolated to none. r²SCAN+rVV10 relaxed the slabs at a cutoff of 570 eV with the Γ point. rev-vdW-DF2, RPBE-D3, HSE06-D3 and ωB97M-V are self-consistent single points on those structures, at 510 eV (570 for ωB97M-V). D3 is the dftd3 library's, with zero damping for RPBE and Becke–Johnson damping for HSE06. The free adsorbate is in a box, at Γ, relaxed from a conformer that the learned potential OrbMol chose. The DFT code's cutoffs are the middle of a smooth edge, and its single points have its search for lower electronic states. The slab's runs have no spin, and that with the adsorbate was tested for a magnetic state.", "slab": "The slab was cut from the bulk crystal, with 3 trilayers, of which the lowest is held. Its back is bare and relaxed. Its cell has 72 O and 36 Hf, and one adsorbate on one side, which is 0.76 per nm².", "search": "The learned potential PET-MAD with D3 and another learned potential proposed poses from 240 starts and 48 further moves. DFT took a few steps in 10 trials, and went on to relax 6. The search was for the whole molecule, and didn't look for its reactions, whose products may lie much lower. Starts were put in contact, so a barrier may lie between the gas and a structure here.", "known_errors": "Against 25 measured energies of small molecules on bare MgO, TiO₂ and ZnO, r²SCAN+rVV10 passed our check. It missed them by 0.12 eV on average (20% of their mean), always binding too strongly, and changes between like cases by 0.08 eV (23%). The other methods' errors in the energies were 9% in rev-vdW-DF2, 17% in RPBE-D3, 24% in HSE06-D3 and 19% in ωB97M-V. None of those adsorbates had In, so this case counts as unchecked. In 76 adsorptions of molecules on silicon and, less often, its oxide and nitride, mostly weak ones, the mean differences from our values corrected to CCSD(T) were 8% (0.05 eV) for r²SCAN+rVV10, 10% for rev-vdW-DF2, 12% for ωB97M-V, 15% for RPBE-D3 and 17% for HSE06-D3. In 70 random cases, two searches that were at least as thorough as this one differed by over 0.05 eV in five (by up to 1.2 eV, or about 50%), and in a sixth only one of them found a minimum with the molecule whole. So a lower structure is missed in a few per cent or more. In 25 cases, 1.3 to 2 times the area moved the energy by 0.02 eV on average (1%), and 0.19 at most. In 27 cases on nine crystalline faces, a slab half as thick again moved it by 0.01 eV on average (1%) and 0.08 at most, but on rutile TiO₂(110) the thickness moved it by up to 0.3 eV (12%).", "adsorption_energy_eV": {"r²SCAN+rVV10": -1.58, "rev-vdW-DF2": -1.16, "RPBE-D3": -1.03, "HSE06-D3": -1.65, "ωB97M-V": -1.61}, "agreement": "The 5 functionals agree on the sign. They span 0.62 eV, or 39% of r²SCAN+rVV10's value.", "log10_of_the_desorption_rate_per_s": {"about": "Only an estimate, which takes the binding energy for the barrier. Its prefactor of 1e16 per second is assumed, and could be off by two or three powers of ten. Each 0.1 eV of error in the energy is about another, and r²SCAN+rVV10 mostly binds too strongly, so the true rate is probably higher, and may lie outside the range. A reaction may come first.", "150 °C": {"r²SCAN+rVV10": -3, "range_over_the_functionals": [-4, 4]}, "300 °C": {"r²SCAN+rVV10": 2, "range_over_the_functionals": [1, 7]}}, "in_r²SCAN+rVV10": {"geometry": {"about": "A bond here is a distance within 0.4 Å of the sum of two covalent radii, or 0.3 Å with H.", "binding": "Its In is bonded to 1 O of the surface; 1 of its C is bonded to 1 Hf of the surface.", "bonds_to_the_surface": {"adsorbate In (which had bonds to 3 C) to surface O (which had bonds to 2 Hf)": {"ang": [2.16], "bond_index_ICOBI": [0.42]}, "adsorbate C (which had bonds to 3 H and 1 In) to surface Hf (which had bonds to 6 O)": {"ang": [2.63], "bond_index_ICOBI": [0.29]}}, "height_of_its_lowest_C_over_the_outermost_O_ang": 1.68, "its_most_changed_bonds_free_and_adsorbed_ang": {"In–C": [[2.169, 2.31], [2.169, 2.184], [2.169, 2.157]]}, "angles_free_and_adsorbed_deg": {"at its bonded In": [[119.3, 120.0, 120.7], [108.2, 109.1, 130.0]]}, "largest_move_in_the_slab_but_for_H_ang": {"Hf": 0.12}, "shortest_distance_to_its_periodic_images_ang": 6.92}, "parts_of_the_energy_eV": {"straining_the_slab": 0.39, "straining_the_adsorbate": 0.6, "joining_the_two_in_those_shapes": -2.57}, "rVV10's_term_within_the_whole_eV": -0.46, "bader_charges_e": {"net_on_the_adsorbate's_atoms": 0.01, "at_its_closest_bonds_before_and_after": {"adsorbate In (which had bonds to 3 C)": [1.23, 1.4], "surface O (which had bonds to 2 Hf)": [-1.25, -1.31], "adsorbate C (which had bonds to 3 H and 1 In)": [-0.38, -0.51], "surface Hf (which had bonds to 6 O)": [2.69, 2.71]}}, "dipole_of_the_free_adsorbate_debye": 0.01, "shift_of_the_vacuum_level_on_adsorption_eV": -0.12, "other_relaxed_structures": [{"binding": "Its In is bonded to 1 O of the surface.", "closest_bonds": ["adsorbate In (which had bonds to 3 C) to surface O (which had bonds to 2 Hf), 2.25 Å"], "energy_from_the_same_zero_eV": -1.41}, {"binding": "It is split into C2H6In (bonded to the surface's O) and CH3 (bonded to the surface's Hf). Within the adsorbate 1 In–C bond opened.", "energy_from_the_same_zero_eV": -1.52}], "structure": {"about": "In Å, from the slab's nearest atom, with z along the outward normal.", "cell_ang": [[11.87, 0.0, 0.0], [-4.945, 11.033, 0.0], [0.0, 0.0, 30.0]], "adsorbate": ["In -0.78 -0.52 1.94", "C 0.64 0.34 3.32", "H 1.61 -0.16 3.22", "H 0.32 0.24 4.36", "H 0.77 1.39 3.09", "C -2.50 0.99 1.66", "H -2.29 2.03 1.91", "H -2.92 0.55 2.58", "H -3.40 0.99 1.02", "C -1.57 -2.55 1.82", "H -0.97 -3.16 1.14", "H -1.56 -3.08 2.77", "H -2.62 -2.51 1.50"], "nearest_atoms_of_the_slab": ["O 0.00 0.00 0.00", "O -2.74 2.86 -0.52", "Hf -1.65 0.95 -0.82", "O -0.17 -2.45 -1.19", "Hf -2.21 -3.03 -1.14", "O -2.78 -1.00 -0.65", "O -0.96 -4.78 -0.96", "O -3.40 -4.58 -0.47", "O -3.44 1.02 -2.14", "Hf -4.66 -0.57 -1.47", "O -5.79 1.23 -1.17", "Hf -4.61 2.91 -1.46", "Hf 0.94 -4.23 -1.48", "O -0.31 2.57 -0.91", "O -5.68 3.71 -0.02", "O -4.26 -2.58 -1.95"]}}, "orbital_levels_from_the_vacuum_eV": {"about": "A thin slab's edges differ from a thick crystal's, and may be those of either face. An empty level within 1.2 eV of the vacuum is left out.", "r²SCAN+rVV10": {"clean_slab_over_the_whole_zone": {"highest_filled": -6.84, "lowest_empty": -2.36}, "free_adsorbate": {"highest_filled": -6.04, "lowest_empty": -1.29}, "clean_slab_on_the_mesh": {"highest_filled": -6.86, "lowest_empty": -2.3}, "with_the_adsorbate_on_the_mesh": {"highest_filled": -6.25, "lowest_empty": -2.19, "shares_of_those_on_the_adsorbate": [0.91, 0.01]}}, "HSE06": {"clean_slab_over_the_whole_zone": {"highest_filled": -7.52, "lowest_empty": -1.91}, "free_adsorbate": {"highest_filled": -6.61, "lowest_empty": -1.21}, "with_the_adsorbate_on_the_mesh": {"highest_filled": -6.77, "lowest_empty": -1.78, "shares_of_those_on_the_adsorbate": [0.92, 0.08]}}}, "runs_below": "They are those on the slab with its adsorbate, and any that ran out of memory. The references' had like inputs, and are left out with their warnings. The first steps were stopped after six on purpose, which the DFT code can call a failure.", "run_times": ["relaxations with a learned potential, and not DFT (121 atoms): 33 s on one shared H100.", "search for poses with the learned potential PET-MAD-S 1.6.0 and D3 (121 atoms): 1,106 s on 16 vCPUs (AMD EPYC).", "r²SCAN+rVV10 first steps from several poses in the DFT code, 3 runs (121 atoms): 358 to 813 s each on 8 vCPUs (AMD EPYC).", "r²SCAN+rVV10 relaxation, 6 runs (121 atoms): 335 to 711 s each on 8 vCPUs (AMD EPYC).", "run in the DFT code that needed more memory, 3 runs: 238 to 350 s each on 8 vCPUs (AMD EPYC).", "r²SCAN+rVV10 single point, 3 runs (121 atoms): 201 to 284 s each on 16 vCPUs (AMD EPYC).", "rev-vdW-DF2 and RPBE single points (121 atoms): 82 s on 8 vCPUs (AMD EPYC).", "HSE06 single point (121 atoms): 19 s on one H200.", "ωB97M-V single point (121 atoms): 31 s on one H200."]}